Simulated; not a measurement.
{"formula": "Tl2Y2Te3S", "space_group": "P3m1", "property": "refractive index and optical absorption", "method": {"name": "r²SCAN with spin–orbit coupling, by independent particles, with the shift that would give HSE06's gap without the coupling, and without excitons, local fields or phonons", "program": "dft", "known_error": "In our tests it missed 15 measured gaps of compounds of Tl, Pb or Bi by 0.4 eV on average, mostly too low, and eight refractive indices were 4% too high."}, "notes": ["Each transition is smeared by 0.1 eV, which limits how well an onset is placed.", "The remaining notes are on the crystal's structure and ground state.", "Without spin–orbit coupling, a narrow gap in r²SCAN+rVV10 of a compound of Sb, Te, Hg or Tl can be too wide as well as too narrow.", "With spin–orbit coupling a gap in r²SCAN+rVV10 is usually too narrow, so it needn't be nearer the real one than the gap without."], "values": {"refractive_index_at_long_wavelengths": 2.93, "electronic_permittivity": 8.61, "refractive_index_at_589_nm": 3.39, "refractive_index_at_589_nm_by_polarisation": {"across c": 3.34, "along c": 3.5}, "birefringence_at_long_wavelengths": 0.137, "birefringence_at_589_nm": 0.155, "abbe_number": null, "onset_of_direct_absorption_at_1_per_μm_eV": 2.44, "onset_above_band_gap_eV": 1.5, "onset_of_direct_absorption_at_10_per_μm_eV": 2.69, "direct_absorption_at_589_nm_per_μm": 0, "efficiency_of_an_ideal_solar_cell_0.5_μm_thick_by_direct_absorption_percent": 4.2}, "structure": {"cell": {"a": 4.281, "c": 16.047}, "sites": [["Tl", "1a", 0, 0, 0], ["Tl", "1b", "1/3", "2/3", 0.4799], ["Y", "1c", "2/3", "1/3", 0.2209], ["Y", "1c", "2/3", "1/3", 0.7428], ["Te", "1a", 0, 0, 0.3366], ["Te", "1a", 0, 0, 0.6317], ["Te", "1b", "1/3", "2/3", 0.8567], ["S", "1b", "1/3", "2/3", 0.1401]], "relaxed_in": "r²SCAN+rVV10", "starting_structure": "a calculated one from the Open Quantum Materials Database"}, "ground_state": {"method": "r²SCAN+rVV10", "program": "dft", "energy_above_hull_meV_per_atom": 40, "magnetic_order": "none"}, "notes_on_the_results": {"notes": ["Every transition is moved up by 0.36 eV, which without the coupling would make the least direct gap 2.40 eV, as in HSE06. The coupling narrows r²SCAN's least direct gap by 0.17 eV, to 1.87 eV, which the shift makes 2.24 eV. It narrows r²SCAN's band gap by 0.35 eV, and the same change turns the 1.29 eV in HSE06 into 0.94 eV.", "The polarisations' onsets lie close together: their spread, from where one reaches 1 per μm to where all do, is 0.06 eV.", "Up to 9 eV, the mean ε₂, smoothed by 0.1 eV, has a peak of 15 at 3.7 eV.", "The mean index rises by 0.6625 from 656 to 486 nm, for an Abbe number of 3.6, which doesn't count, since the crystal absorbs at or near those wavelengths.", "Sunlight (AM1.5G) offers 51.3 mA/cm² above the band gap of 0.94 eV, of which a film 500 nm thick on a mirror, with no reflection at its front, absorbs 7.6 by direct transitions. With only the radiative loss of a perfect absorber with that gap, a film's efficiency would be 4.2%. With so indirect a gap a real film also absorbs with a phonon's help, as silicon does, and could be far more efficient.", "Without the coupling, by the same functional and shift, absorption would reach 1 per μm at 2.68 eV, which is 1.39 eV above its band gap of 1.29 eV; the spread between polarisations would be 0.17 eV; the index at 589 nm would be 3.27; a film's efficiency would be 4.2%."]}, "run_times": {"this_property": ["r²SCAN single point, 2 runs (8 atoms): 16 s (54 k-points) and 26 s (225 k-points) on 4 vCPUs (Intel Xeon).", "r²SCAN single point with band energies, 2 runs (8 atoms, 54 k-points): 27 s (bands at 31 k-points) and 40 s (bands at 51 k-points) on 4 vCPUs (Intel Xeon).", "HSE06 single point with band energies (8 atoms, 98 k-points, bands at 4 k-points): 73 s on 16 vCPUs (Intel Xeon).", "r²SCAN+SOC single point with band energies (8 atoms, 54 k-points, with a search for the band edges over many further k-points): 9 s on 16 vCPUs (Intel Xeon).", "r²SCAN+SOC single point with independent-particle optics (8 atoms, 225 k-points, 6,075-point k-mesh for the optics, 212 bands): 11 min on 16 vCPUs (Intel Xeon).", "r²SCAN single point with independent-particle optics (8 atoms, 225 k-points, 6,075-point k-mesh for the optics, 106 bands): 2.6 min on 16 vCPUs (Intel Xeon).", "r²SCAN single point with independent-particle optics (8 atoms, 98 k-points, 106 bands, k·p interpolation between the k-points): 43 s on 4 vCPUs (Intel Xeon).", "Together these used 4.3 vCPU-hours."]}}